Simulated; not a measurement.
{"formula": "SnO2", "space_group": "P4_2/mnm", "property": "a U for most anions' p and metals' d shells, and the gap", "method": {"name": "ACBN0, starting from the crystal as relaxed in r²SCAN", "program": "Octopus 16.4; Quantum ESPRESSO 7.5", "run_in": "PBEsol+U by ACBN0", "as_run": ["Octopus calculated a U, less its J, for each shell below, from its own orbitals and occupations by ACBN0, self-consistently in PBEsol, without spin or spin–orbit coupling and with no atom moved."], "by_quantity": ["band gap: PBEsol with ACBN0's U's"], "in_general": "ACBN0 gives most anions' p shells and most metals' filled or filling d shells a U, from their Hartree–Fock energy, self-consistently in PBEsol without spin–orbit coupling. Its orbitals aren't orthogonalised, which can change gaps by 1 eV. A magnet starts from its ground state's order, and its orbitals' states aren't searched. On 67 crystals, four magnetic, our tests missed measured gaps by 0.5 eV on average, and by up to 2.4. Octopus calculates the U's and the bands, and Quantum ESPRESSO checks the gap with the same U's. Our own scripts read the gaps from them."}, "notes": ["Octopus calculated a U, less its J, for each shell below, from its own orbitals and occupations by ACBN0, self-consistently in PBEsol, without spin or spin–orbit coupling and with no atom moved.", "Hubbard U: Sn 4d 16.81 and O 2p 9.18 eV. No other shell gets one. A state counts towards a U by its share on that shell, so the U is smaller, often by half, where the shell's band mixes with another.", "The band edges were sought on the k-mesh, and at the ground state's own edges and nearest valleys."], "structure": {"cell": {"a": 4.76, "c": 3.201}, "sites": [["Sn", "2a", 0, 0, 0], ["O", "4f", 0.3059, 0.3059, 0]], "relaxed_in": "r²SCAN", "starting_structure": "a measured one from the Crystallography Open Database"}, "values": {"band_gap_by_ACBN0_in_eV": 4.14, "mean_U_of_the_most_electronegative_anion's_p_shell_by_ACBN0_in_eV": 9.2}, "notes_on_the_results": {"notes": ["Band gap: those U's give 4.14 eV (Quantum ESPRESSO, which checks it, gives 4.15 eV). It is direct. In plain PBEsol, on the same structure, the gap is 1.00 eV."]}, "run_times": {"this_calculation": ["Octopus, PBEsol ACBN0 self-consistent DFT+U ground state with a second run without U (6 atoms, 96 k-points, 20×28×28 real-space grid): 2.9 min on 16 vCPUs (AMD EPYC)."]}}